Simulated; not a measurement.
{"formula": "Ba2ZnWO6", "space_group": "Fm-3m", "property": "the gap and the moments in a hybrid functional", "method": {"name": "a hybrid functional, starting from the crystal as relaxed in r²SCAN", "program": "dft", "settings": {"hybrid": "r2SCANh"}, "run_in": "r²SCANh", "as_run": ["The DFT code calculated the crystal as relaxed in r²SCAN, with no atom moved, in r²SCANh, which has 10% exact exchange at every range, with the rest of exchange and correlation from r²SCAN."], "in_general": "Bands and any moments are made self-consistent in the hybrid from the ground state's magnetic order, with atoms held and without spin–orbit coupling. The less a crystal screens, the more exact exchange it needs. In our tests against 125 nonmagnetic solids' measured gaps, HSE06 was mostly nearer where PBE0 gave under 5 eV, which averaged 0.5 too wide. PBE0 was nearer above. Beyond 6.5 eV both fell short. The DFT code gives the levels and the moments, and our own scripts find the band edges among them."}, "notes": ["The DFT code calculated the crystal as relaxed in r²SCAN, with no atom moved, in r²SCANh, which has 10% exact exchange at every range, with the rest of exchange and correlation from r²SCAN."], "structure": {"cell": {"a": 8.126}, "sites": [["Ba", "8c", 0.25, 0.25, 0.25], ["Zn", "4a", 0, 0, 0], ["W", "4b", 0.5, 0.5, 0.5], ["O", "24e", 0.2627, 0, 0]], "relaxed_in": "r²SCAN", "starting_structure": "a calculated one from the Materials Project"}, "values": {"band_gap_by_r²SCANh_in_eV": 4.26}, "notes_on_the_results": {"notes": ["Band gap (r²SCANh): 4.26 eV, indirect, from a point near k = (0.44, 0.44, 0.05) to X. The least direct gap is 4.34 eV, at X. r²SCAN's own gap is 3.43 eV, and its least direct gap is 3.54 eV. Here k is in the reciprocal axes of the conventional cell."]}, "run_times": {"this_calculation": ["r²SCANh single point with band energies (10 atoms, 4×4×4 k-mesh, bands at 1 k-point): 15 s on 16 vCPUs (AMD EPYC)."]}}